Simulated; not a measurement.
{"formula": "Sr3Ta2O7", "space_group": "I4/mmm", "property": "relaxed structure and formation energy", "method": {"name": "r²SCAN", "program": "dft", "known_error": "On oxides and halides in our tests, it missed measured formation enthalpies by 0.07 eV per atom and volumes by 1% on average. Its competing phases and elements may have used any of our builds. Put on one zero, their energies agreed within 0.13 meV per atom in nine of ten, but about one magnetic run in fifty ended in another state."}, "notes": ["A learned potential took the relaxation's first steps, and DFT finished it. No distortion of lower symmetry was looked for, except any that an order of spins or orbitals brings, so the crystal may be unstable against one.", "The values with spin–orbit coupling rest on a further run, with no atom moved. All the others leave it out.", "The hull is built from a list of measured and predicted phases of these elements, in the same method. Most of those were relaxed by a learned potential and then loosely by DFT, which in a few left the potential's cell as it was.", "In our tests the cohesive energies of 22 transition metals missed by 0.4 eV per atom on average, and a compound carries its elements' errors in proportion.", "The states at the Fermi level are averaged over about 0.1 eV.", "A label such as Sr1 counts that element's sites, in the structure's order.", "The formation energy is relative to fcc Sr (ferromagnetic in r²SCAN, unlike the real metal; the moments lower that metal by about 8 meV per Sr atom), bcc Ta and O₂ molecules.", "Our list of phases has no other structure of this formula, so none was compared."], "structure": {"cell": {"a": 4.017, "c": 20.736}, "sites": [["Sr", "2a", 0, 0, 0], ["Sr", "4e", 0, 0, 0.1864], ["Ta", "4e", 0, 0, 0.4025], ["O", "2b", 0, 0, 0.5], ["O", "4e", 0, 0, 0.303], ["O", "8g", 0, 0.5, 0.0969]], "relaxed_in": "r²SCAN", "before_relaxation": {"source": "a calculated one from the Alexandria database", "space_group": "I4/mmm", "cell": {"a": 4.06, "c": 20.833}, "sites": [["Sr", "2a", 0, 0, 0], ["Sr", "4e", 0, 0, 0.1862], ["Ta", "4e", 0, 0, 0.4021], ["O", "2b", 0, 0, 0.5], ["O", "4e", 0, 0, 0.303], ["O", "8g", 0, 0.5, 0.0972]]}}, "values": {"formation_energy_eV_per_atom": -3.097, "energy_above_hull_meV_per_atom": 78, "cohesive_energy_eV_per_atom": 6.53, "band_gap_eV": 0.0, "states_at_fermi_level_per_eV_per_atom": 0.2, "unenhanced_sommerfeld_coefficient_mJ_per_K2_per_mol_of_atoms": 0.48, "density_g_per_cm3": 7.31, "volume_Å3_per_atom": 13.94, "magnetic_order": "none", "formation_energy_with_spin_orbit_eV_per_atom": -3.095, "band_gap_with_spin_orbit_eV": 0.0, "states_at_fermi_level_with_spin_orbit_per_eV_per_atom": 0.2, "dimensions_of_bonding": 3, "is_polar": false, "nearest_neighbours_Å": {"Ta–O": 2.01, "Sr–O": 2.42}, "neighbours": {"Sr1": "12 O at 2.84 Å [SrO₁₂ cuboctahedron]", "Sr2": "9 O (1 at 2.42, 4 at 2.73 and 4 at 2.85 Å)", "Ta": "6 O (4 at 2.01, 1 at 2.02 and 1 at 2.06 Å) [TaO₆ octahedron]", "O1": "2 Ta at 2.02 Å (180° apart) and 4 Sr at 2.84 Å", "O2": "1 Ta at 2.06 Å and 5 Sr (1 at 2.42 and 4 at 2.85 Å)", "O3": "2 Ta at 2.01 Å (179° apart) and 4 Sr (2 at 2.73 and 2 at 2.84 Å)"}, "shortest_distances_of_other_pairs_Å": {"Sr–Ta": 3.39, "Sr–Sr": 3.87}, "lowest_mixture_of_other_formulas": [{"formula": "Sr4Ta2O9", "space_group": "P2_1/c", "share_of_atoms": 0.833, "formation_energy_eV_per_atom": -3.276, "structure_is_from": "Alexandria"}, {"formula": "Sr5Ta4O15", "space_group": "P-3c1", "share_of_atoms": 0.133, "formation_energy_eV_per_atom": -3.329, "structure_is_from": "the Materials Project"}, {"formula": "Ta", "space_group": "P-42_1m", "share_of_atoms": 0.033, "formation_energy_eV_per_atom": -0.01, "lies_below_the_elements_reference": true, "structure_is_from": "the Materials Project"}], "energy_above_that_mixture_meV_per_atom": 78}, "notes_on_the_results": {"notes": ["Through its 12 O, Sr1 shares faces with 6 Sr and 8 Ta, and corners with 12 Sr. Through its 9 O, Sr2 shares faces with 5 Sr and 4 Ta, edges with 4 Sr, and corners with 8 Sr and 1 Ta. Through its 6 O, Ta shares faces with 8 Sr, and corners with 1 Sr and 5 Ta (Ta–O–Ta 179 to 180°).", "The relaxed crystal is itself among the listed phases, one built by analogy with a form of Sr₃V₂O₇.", "No lower state came from starting with parallel or opposed spins. The relaxation ended with a net 0.17 μB in its cell of 12 atoms, which counts as only a trace, so the final run had no spin."]}, "run_times": {"relaxation_and_ground_state": ["The learned potential PET-MAD, first guess at the structure, which DFT may not use (12 atoms): 12 s on 4 vCPUs (Intel Xeon).", "r²SCAN single point, 13 runs: from 3 s (12 atoms, 128 k-points, light settings) to 32 s (24 atoms, 50 k-points, spin-polarised, light settings) on 4 vCPUs, summing to 2.6 min.", "r²SCAN relaxation (12 atoms, 243 k-points, spin-polarised, 6 steps): 13 s on 4 vCPUs (AMD EPYC 9R45).", "r²SCAN single point with band energies (12 atoms, 256 k-points, bands at 157 k-points): 6 s on 16 vCPUs (AMD EPYC).", "r²SCAN single point with density of states (12 atoms, 147 k-points, 1,176-point k-mesh for the density of states): 9 s on 4 vCPUs (AMD EPYC 9R45).", "r²SCAN+SOC single point with density of states (12 atoms, 147 k-points, 1,176-point k-mesh for the density of states): 48 s on 4 vCPUs (Intel Xeon 6975P-C).", "Together these used 18 vCPU-minutes."]}}